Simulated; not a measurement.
{"formula": "Ba5SiSb2", "space_group": "Pnma", "property": "refractive index and optical absorption", "method": {"name": "r²SCAN+rVV10 by independent particles, moved to HSE06's gap, without excitons, local fields, phonons or spin–orbit coupling", "program": "dft", "known_error": "In our tests on 54 crystals with direct gaps over 1.2 eV, it missed the refractive index measured below the gap by 3% on average, while Abbe numbers were about a quarter too high, and absorption near the edge was often only half the measured."}, "notes": ["If p, d or f levels of Sb form a band edge, spin–orbit coupling mixes them, which can brighten a weak or forbidden transition, though not one that parity forbids, and can shrink the spread between polarisations.", "Coordinates of k are in the reciprocal axes of the conventional cell.", "The remaining notes are on the crystal's structure and ground state.", "Without spin–orbit coupling, a narrow gap in r²SCAN+rVV10 of a compound of Sb, Te, Hg or Tl can be too wide as well as too narrow."], "structure": {"cell": {"a": 14.007, "b": 10.414, "c": 8.885}, "sites": [["Ba", "4c", -0.0003, 0.25, 0.0568], ["Ba", "4c", 0.2011, 0.25, 0.6501], ["Ba", "4c", 0.2835, 0.25, 0.1716], ["Ba", "8d", 0.0756, 0.5263, 0.3179], ["Si", "4c", 0.0116, 0.25, 0.4403], ["Sb", "8d", 0.1685, 0.0057, 0.9382]], "relaxed_in": "r²SCAN+rVV10", "starting_structure": "a guess, made by putting other elements into another crystal's structure, and relaxing or resizing it with learned potentials"}, "values": {"refractive_index_at_long_wavelengths": 3.47, "electronic_permittivity": 12.0, "refractive_index_at_589_nm": 3.55, "refractive_index_at_589_nm_by_polarisation": {"along a": 3.75, "along b": 3.38, "along c": 3.56}, "birefringence_at_long_wavelengths": 0.193, "birefringence_at_589_nm": 0.373, "abbe_number": null, "onset_of_direct_absorption_at_1_per_μm_eV": 1.0, "onset_above_band_gap_eV": 0.08, "onset_of_direct_absorption_at_10_per_μm_eV": 1.32, "direct_absorption_at_589_nm_per_μm": 39, "efficiency_of_an_ideal_solar_cell_0.5_μm_thick_by_direct_absorption_percent": 28.3}, "ground_state": {"method": "r²SCAN+rVV10", "program": "dft", "energy_above_hull_meV_per_atom": 0, "magnetic_order": "none"}, "notes_on_the_results": {"notes": ["Every transition is moved up by 0.20 eV, which makes the least direct gap 0.95 eV, as in HSE06. The band gap in HSE06 is 0.92 eV, and without phonons nothing is absorbed between the two.", "The transition across r²SCAN+rVV10's least direct gap, at a point near k = (0, 0, 0.09), is weak: its Kane energy 2|p|²/m is 0.24 eV, as a mean over polarisations (0.71 along a, 0.00 along b and 0.00 along c). The first transition at that point whose mean Kane energy is 1 eV or more lies 0.57 eV higher.", "Some polarisation reaches 1 per μm at 0.95 eV, and at 1.05 eV all of them do, a spread of 0.10 eV. By axis, it is first reached at 0.95 eV along a, 1.05 eV along b and 1.02 eV along c.", "Up to 8 eV, the mean ε₂, smoothed by 0.1 eV, has a peak of 13 at 1.7 eV.", "Light of 589 nm lies above the direct gap, so the index there is the real part of a complex one, which we haven't tested and which can change fast with the wavelength. The mean index doesn't rise from 656 nm to 486, where it is 3.40 and 2.83, so it has no Abbe number.", "Sunlight (AM1.5G) offers 51.9 mA/cm² above the band gap of 0.92 eV, of which a film 500 nm thick on a mirror, with no reflection at its front, absorbs 48.3. With only the radiative loss of a perfect absorber with that gap, a film's efficiency would be 28.3%.", "The onsets share the error of HSE06's gap. In our tests on 27 semiconductors to which it gave under 1 eV, HSE06 missed the measured gap by 0.2 eV on average."]}, "run_times": {"this_property": ["HSE06 single point with band energies (32 atoms, 4 k-points, bands at 8 k-points): 62 s on 32 vCPUs (AMD EPYC).", "r²SCAN+rVV10 single point with independent-particle optics (32 atoms, 36 k-points, 482 bands, k·p interpolation between the k-points): 2.4 min on 16 vCPUs (AMD EPYC).", "r²SCAN+rVV10 single point with independent-particle optics (32 atoms, 36 k-points, 1 k-point for the optics, 156 empty bands): 78 s on 16 vCPUs (AMD EPYC).", "Together these used 92 vCPU-minutes."]}}